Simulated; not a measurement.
{"formula": "Rb3IrF7", "space_group": "Cm", "property": "a calculation that gave no result", "of": {"calculation": "magnetocrystalline anisotropy", "settings": {"functional": "r2SCAN", "self-consistent": false}}, "method": {"name": "magnetocrystalline anisotropy, for the crystal as relaxed in r²SCAN", "program": "dft"}, "notes": ["The remaining notes are on the crystal's structure and ground state.", "With spin–orbit coupling a gap in r²SCAN is usually too narrow, so it needn't be nearer the real one than the gap without.", "The magnetic orders were compared without spin–orbit coupling, which is strong on Ir, and can change which is lowest.", "r²SCAN can choose the wrong magnetic order, or give one to a crystal that really has none."], "caution": "The crystal's structure or ground state is in some doubt; see the notes after the results.", "structure": {"cell": {"a": 7.493, "b": 8.074, "c": 7.185, "beta": 107.39}, "sites": [["Rb", "2a", 0, 0, 0], ["Rb", "4b", 0.1133, 0.2649, 0.5408], ["Ir", "2a", 0.5012, 0, 0.0467], ["F", "2a", 0.3929, 0, 0.2704], ["F", "2a", 0.6031, 0, 0.8222], ["F", "2a", 0.9103, 0, 0.6044], ["F", "4b", 0.1724, 0.33, 0.1803], ["F", "4b", 0.3293, 0.1676, 0.908]], "relaxed_in": "r²SCAN", "starting_structure": "a calculated one from the Alexandria database"}, "ground_state": {"method": "r²SCAN", "program": "dft", "energy_above_hull_meV_per_atom": 51, "magnetic_order": "ferromagnetic", "kind_of_order_is_decided_in_this_method": false}, "notes_on_the_results": {"notes": ["The anisotropy is not settled, since second variation couldn't be solved, and self-consistent runs alone aren't made for an order of so low a symmetry. The finest k-mesh has 75 points, with a smearing of 0.05 eV.", "The remaining notes are on the crystal's structure and ground state.", "The crystal's relaxation moved far from the starting structure.", "The magnetic order is undecided, since the lowest states are too close to rank with confidence.", "Without a U, the gap in r²SCAN of a compound with moments on an open d shell can be several times too narrow.", "Spin–orbit coupling takes the ground state's largest spin moment from 0.51 to 0.31 μB."]}, "run_times": {"this_calculation": ["r²SCAN single point with force-theorem magnetic anisotropy, stopped by an error (11 atoms, 75 k-points, spin-polarised): 46 s on 16 vCPUs (Intel Xeon).", "r²SCAN single point (11 atoms, 75 k-points, spin-polarised): 88 s on 4 vCPUs (Intel Xeon).", "pymatgen, Ewald sums of magnetic dipoles: 2 s on 4 vCPUs (AMD EPYC).", "Together these used 18 vCPU-minutes."]}}